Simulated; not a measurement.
{"formula": "Y5ZnTe4", "space_group": "I4/m", "property": "orbital make-up of the electronic states", "method": {"name": "r²SCAN+rVV10, with Löwdin's projections of the states", "program": "our DFT code", "known_error": "In our tests on 61 crystals, our DFT code and VASP agreed within 0.05 eV on a centre and 1 point on a share nine times in ten, but another choice of orbitals often changes a share by 10 to 60% of itself, and typically moves a centre by 0.1 eV, or by 0.3 for an early metal's d and 0.7 for a metal's p."}, "notes": ["Our DFT code projects the states on free atoms' orbitals, made orthogonal by Löwdin's method, and our own script averages over energy, so counts and shares are approximate.", "A shell's centre is the mean energy of the middle 80% of its filled states, over all its element's atoms, and its marks are the means around their 10% and 90% points. Its count includes its share of the bonds, so a formally empty shell has one too.", "In our tests against measurement (in arXiv:1505.05245 and arXiv:2007.11150), r²SCAN put the d states of Zn and Cd 1.6 to 3.2 eV too high.", "Energies are from the Fermi level, and states are counted down to −17 eV. A shell may have gaps between its marks, so its centre is a mean and needn't be a level. Weight in a distant band can pull a mark far out, and the centre too.", "Densities of states are of both spins, and are converged to about 5%, except beside narrow peaks and in dips. Those at the Fermi level are averaged over about 0.1 eV, so beside a steep edge they take in its tail.", "The rest of the states lies in shells that aren't named, such as most elements' outer s, or in no orbital, as between the atoms. Most metals' empty p shells aren't projected on, so their neighbours' counts and shares take in part of that weight.", "The d shell of Y is wide enough to take in part of the neighbours' states, so its weight in the filled states and at the Fermi level can be too high.", "These states are calculated without spin–orbit coupling, which would split Te 5p."], "structure": {"cell": {"a": 9.652, "c": 6.094}, "sites": [["Y", "2a", 0, 0, 0], ["Y", "8h", 0.2234, 0.4043, 0], ["Zn", "2b", 0, 0, 0.5], ["Te", "8h", 0.0912, 0.6942, 0]], "relaxed_in": "r²SCAN+rVV10", "starting_structure": "a calculated one from the Alexandria database"}, "values": {"filled_shells": {"Y 4d": {"electrons_per_atom": 2.2, "centre_eV": -2.63, "lower_mark_eV": null, "upper_mark_eV": -0.4}, "Zn 3d": {"electrons_per_atom": 9.9, "centre_eV": -6.96, "lower_mark_eV": -7.1, "upper_mark_eV": -6.9}, "Te 5s": {"electrons_per_atom": 1.6, "centre_eV": -12.58, "lower_mark_eV": -13.0, "upper_mark_eV": -12.2}, "Te 5p": {"electrons_per_atom": 4.5, "centre_eV": -4.23, "lower_mark_eV": -5.5, "upper_mark_eV": -3.2}}, "states_at_the_fermi_level_per_eV_per_atom": 0.32, "mean_states_per_eV_per_atom_in_ranges_from_the_fermi_level": {"−1.5 to 0 eV": 0.47, "−0.3 to 0 eV": 0.31, "0 to 0.3 eV": 0.35, "0 to 1.5 eV": 0.59}, "shares_at_the_fermi_level_percent": {"Y 4d": 76, "Te 5p": 8, "Te 5s": 1, "the rest": 15}, "states_at_the_fermi_level_per_eV_per_atom_of_its_element": {"Y 4d": 0.49, "Zn 3d": 0.013, "Te 5s": 0.005, "Te 5p": 0.066}}, "ground_state": {"method": "r²SCAN+rVV10", "program": "our DFT code", "energy_above_hull_meV_per_atom": 17, "magnetic_order": "none"}, "notes_on_the_results": {"notes": ["Part of Y 4d lies far down, among the s bands, which pull its lower mark down to −7.8 eV, so that isn't given as a value.", "Within 1.5 eV of the Fermi level the density of states, per eV and atom and averaged over about 0.1 eV, is highest (1.08) at −0.65 eV. It stays above half of that from −1.03 to −0.48 eV. Unaveraged, it is under 0.002, as in a gap or a very light band, from about −2.78 to −1.13 eV."]}, "run_times": {"this_property": ["Our DFT code, r²SCAN+rVV10 single point with density of states (10 atoms, 7×7×7 k-mesh, 13×13×13 k-mesh for the density of states): 42 s on 16 vCPUs (AMD EPYC)."]}}